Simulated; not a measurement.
{"formula": "Li2CeN2", "space_group": "P-3m1", "property": "large polarons", "method": {"name": "r²SCAN, by Fröhlich's model and Feynman's solution of it, from the band masses, the Born charges and the vibrations at Γ", "program": "dft", "known_error": "In our tests on six simple semiconductors and halides, the electrons' coupling lay within 20% of the value that follows from measurements in five (listed by Devreese, arXiv:cond-mat/0004497) and was half of it in CuCl (whose measured phonon we took from memory), and holes, edges of d or f bands and compounds of Pb, Bi or Po weren't tested."}, "notes": ["A semilocal functional puts the empty 4f levels of Ce too low, which tends to make the screening too strong. An electron in those levels may really stay on one atom, which the model leaves out.", "Masses are in electron masses, at the polar phonons' energy from each band edge, and α is the Fröhlich coupling. The model leaves out short-range forces, which can trap a carrier whatever its α.", "The remaining notes are on the crystal's structure and ground state.", "The gap in r²SCAN is typically 20 to 30% too narrow, by our tests."], "caution": "Some of these results are doubtful; see the notes after them.", "structure": {"cell": {"a": 3.575, "c": 5.44}, "sites": [["Li", "2d", "1/3", "2/3", 0.396], ["Ce", "1a", 0, 0, 0], ["N", "2d", "1/3", "2/3", 0.7726]], "relaxed_in": "r²SCAN", "starting_structure": "a calculated one from the Materials Project"}, "values": {"electron_frohlich_coupling": 5.04, "electron_polaron_binding_meV": null, "electron_polaron_mass_m_e": null, "hole_frohlich_coupling": 1.34, "hole_polaron_binding_meV": 91, "hole_polaron_mass_m_e": 1.3, "mean_longitudinal_polar_phonon_meV": 67}, "ground_state": {"method": "r²SCAN", "program": "dft", "energy_above_hull_meV_per_atom": 0, "magnetic_order": "none"}, "notes_on_the_results": {"notes": ["ε∞ is 7.80 and ε₀ is 28.1, and 1/ε∞ − 1/ε₀, as a mean over directions, is 0.0914. The longitudinal polar modes that screen most lie between 53 and 77 meV.", "Electrons, at A: the conductivity mass is 13, and α uses ⟨√m⟩² = 15. Summed over the polar modes, α is 5.04, and with a mean phonon of 67 meV the length √(ħ/2mω) is 1.9 Å. The polaron is bound by 364 meV, and its mass is 68. The polaron's binding and mass count as no value, and α is rough, since the length is too short for a model that treats the crystal as a continuum.", "Holes, at K: the conductivity mass is 1.0, and α uses ⟨√m⟩² = 1.0. Summed over the polar modes, α is 1.34, and with a mean phonon of 67 meV the length √(ħ/2mω) is 7.4 Å. The polaron is bound by 91.5 meV, and its mass is 1.3.", "With so narrow a calculated gap, ε∞ and a light band's mass can be far off, and the polarons' values with them."]}, "run_times": {"this_property": ["r²SCAN DFPT Γ-point phonons, permittivity and Born charges with their ground state (5 atoms, 288 k-points, 288-point k-mesh for the field's response in a reduced basis, 1,120-point k-mesh for the sum of the electric susceptibility): 1.8 min on 4 vCPUs (AMD EPYC).", "r²SCAN single point with band energies, 2 runs (5 atoms, 240 k-points): 5 s (bands at 70 k-points) and 6 s (bands at 56 k-points) on 4 vCPUs (AMD EPYC).", "Together these used 8.0 vCPU-minutes."]}}